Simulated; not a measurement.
{"formula": "MgSiAs2", "space_group": "I-42d", "property": "point defect", "of": {"defect": "interstitial Si"}, "method": {"name": "r²SCAN supercell at one k-point, searched from several starting structures in PBEsol, corrected for its size, and set against HSE06's band edges", "program": "VASP 6.6.1, with our DFT code for the band edges and the permittivity, and pydefect 0.10.1 for the correction", "known_error": "This sort of defect wasn't checked systematically, but donors' levels deeper than 0.1 eV were 0.4 eV from measured ones on average, and anion vacancies' 0.6 eV; formation energies were 0.5 eV off for Schottky and Frenkel pairs, nearly all in halides, and a like calculation of neutral oxygen vacancies was 0.8 eV off."}, "notes": ["Charges from +4 to 0 were calculated, in a supercell of 48 atoms whose images lie 10.8 Å apart. There, at one k-point, VASP relaxed 20 defect structures with PBEsol, and then, with r²SCAN, the best at each charge that the defect held. A relaxation stops, often at its first step in the second functional, once it is predicted to gain under 4 meV more in the first or 8 meV in the second, and that gain is counted. One that runs out of steps may have up to 50 meV left. The size correction (after Kumagai and Oba) uses a static permittivity of 10.7 to 11.0 by axis.", "The remaining notes are on the crystal's structure and ground state.", "The gap in r²SCAN is typically 20 to 30% too narrow, by our tests."], "caution": "Some of these results are doubtful; see the notes after them.", "values": {"host_band_gap_eV": 1.81, "stable_charges": [2, 0], "further_charges_may_be_stable": true, "transition_levels": [{"charges": "+2/0", "above_valence_band_eV": 0.56, "below_conduction_band_eV": 1.25}], "formation_energy_with_fermi_level_at_valence_band_top_eV": {"+4": 2.54, "+3": 2.14, "+2": 1.9, "+1": 2.55, "0": 3.02}, "formation_energy_with_fermi_level_in_mid_gap_eV": 3.02, "growth_for_these_energies": {"favours_the_defect": "most", "chemical_potentials_from_elements_at_0_K_eV": {"Si": 0.0}, "in_equilibrium_with": ["elemental Si"]}, "opposite_growth": {"chemical_potentials_from_elements_at_0_K_eV": {"Si": -0.28}, "in_equilibrium_with": ["solid Mg₃As₂ from the Materials Project", "solid MgAs₄ from the Materials Project"], "adds_to_formation_energy_eV": 0.28}, "capture_of_a_carrier": {"charge_before": 2, "captures": "electron", "zero_phonon_line_eV": 1.16, "relaxation_energy_eV": 0.56, "mean_phonon_energy_meV": 14, "huang_rhys_factor": 41.6, "classical_barrier_to_nonradiative_capture_eV": 0.16, "emission_peak_if_radiative_eV": 0.6, "emission_width_at_300_K_eV": 0.41}}, "structure": {"cell": {"a": 5.917, "c": 10.686}, "sites": [["Mg", "4a", 0, 0, 0], ["Si", "4b", 0, 0, 0.5], ["As", "8d", 0.2865, 0.25, 0.125]], "relaxed_in": "r²SCAN", "starting_structure": "a calculated one from the Materials Project"}, "ground_state": {"method": "r²SCAN", "program": "our DFT code", "energy_above_hull_meV_per_atom": 0, "magnetic_order": "none"}, "notes_on_the_results": {"notes": ["Aligned by the mean electrostatic potential, HSE06's valence-band top lies 0.22 eV below r²SCAN's, and its conduction-band bottom 0.07 eV above r²SCAN's, whose gap is 1.52 eV with the supercell's settings. Unless it is said below, a deep level stays put while those edges move, so its depth changes by that edge's shift.", "The level (+2/0) takes more than one electron at once, but there the charge +1 lies 0.09 eV higher, so near that a negative U isn't shown.", "At a charge of +2, it has 2 Mg at 2.71 to 2.74 Å, 2 Si at 2.71 Å and 6 As at 2.78 to 2.92 Å. At a charge of 0, it has 2 Si at 2.24 to 2.97 Å, 2 As at 2.29 to 2.59 Å and 2 Mg at 2.84 to 2.97 Å, and one As atom has moved 0.8 Å off its site.", "At a charge of +4 it or the atoms near it can rearrange, but the best such structure that was found misses being stable by 0.64 eV where it comes nearest: it has 4 As at 2.38 to 2.45 Å and 1 Mg at 2.81 Å.", "At a charge of +2 the defect can capture an electron from the conduction-band bottom, which frees 1.16 eV. The atoms then move, by 10.5 amu^½ Å in mass-weighted distance, and give 0.56 eV to phonons, so the emission peaks at 0.60 eV. Of that relaxation, 0.07 eV is the correction for the cell's size, mostly for the ions' polarisation beyond it. The motion and its forces are only those within the cell. By the forces that set off that motion, the phonons' mean energy is 14 meV, and so the Huang–Rhys factor is 42. That makes the band 0.21 eV wide at half its height in the cold, and 0.41 eV at 300 K. The two states' parabolas cross 0.16 eV up, which is the classical barrier to capture without light. Any error in HSE06's gap passes into these energies. This capture is at the level (+2/+1), 0.65 eV above the valence-band top and 1.16 eV below the conduction-band bottom. That isn't among the levels above, since the state at a charge of +1 misses being stable by 0.09 eV where it comes nearest. In that state, with one unpaired electron, it has 2 As at 2.34 to 2.64 Å, 1 Si at 2.38 Å and 1 Mg at 2.78 Å. Stiff modes rule the phonons' mean energy, so the Huang–Rhys factor is a lower bound. In our tests in GaN, this method's emission peaks were 0.15 to 0.9 eV too low.", "No run was made at a negative charge, since the search stops where PBEsol shows no level of the defect's own for more electrons, so such a state isn't ruled out.", "The size correction reaches 3.1 eV, so the energy at a charge of +4 and +3 is less sure. Each charge's spin was chosen in PBEsol, at a k-point that splits degenerate levels, so a higher one may be the true one. Only a few of its possible places were calculated, so a lower one may have been missed. Only the nearest neighbours are listed, so longer bonds may be left out."]}, "run_times": {"this_property": ["Our DFT code, r²SCAN single point (8 atoms, 75 k-points): 7 s on 4 vCPUs (Intel Xeon).", "Our DFT code, HSE06 single point with band energies (8 atoms, 75 k-points, bands at 3 k-points): 53 s on 16 vCPUs (Intel Xeon).", "Our DFT code, r²SCAN single point with band energies (8 atoms, 5×5×5 k-mesh, bands at 4 k-points): 11 s on 4 vCPUs (Intel Xeon).", "Our DFT code, r²SCAN DFPT Γ-point phonons, permittivity and Born charges with their ground state (8 atoms, 75 k-points, 144-point k-mesh for the field's response in a reduced basis): 3.8 min on 16 vCPUs (Intel Xeon).", "pydefect, finite-size charge corrections, 20 runs: 2 to 3 s each on 4 vCPUs, summing to 49 s.", "Its runs, timed or not, include those on the perfect crystal, and any on an element, but not those behind its hull of competing phases."]}}